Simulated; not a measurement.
{"series": "CH2CHCCH* + O* → CHCHCCH* + OH*, on the clean faces of conductors", "what_changes": "the face", "about": "These values are gathered from the members' own records, and the series may have further members that aren't given here. A pair of members is compared in the methods that have both. The methods disagree on it if two put it in opposite orders, each by more than any stated margin, and it's otherwise too close to tell if one is within that margin. Signs are counted likewise. A percentage is null where the mean size is within the margin. Agreement between methods doesn't show that they're right.", "quantities": [{"quantity": "the reaction's energy, in eV", "methods_and_checks": ["Plane-wave PAW DFT. rev-vdW-DF2 made the structures and vibrations, from starts that learned potentials proposed, and r²SCAN+rVV10, optB88-vdW and RPBE are single points on those structures. optB88-vdW is close kin to rev-vdW-DF2, so their agreement shows little, and RPBE has no dispersion, so it binds large fragments too weakly. A star marks what is adsorbed. Each fragment is alone in its cell on a clean face, where a film that grows is crowded and rough. Energies are electronic, with no zero-point energy unless they say so. Against 9 binding energies of H, O and small molecules on Ru, Rh and Ir, derived from measurements, the mean absolute error was 0.33 eV (29% of the mean size) in rev-vdW-DF2, 0.49 (43%) in r²SCAN+rVV10, 0.33 (29%) in optB88-vdW and 0.29 (25%) in RPBE. In rev-vdW-DF2, all of them were too strong. RPBE's error is mostly that of NH₃ and two alkanes, which it binds too weakly or not at all. In rev-vdW-DF2, 7 differences between them of over 0.2 eV (0.61 on average) were 25% off, and 100% had the right sign. So rev-vdW-DF2 missed our pass mark (0.2 eV and 25%, with differences under 50% off and 85% right in sign). Trends between faces are barely tested. No measured case had a halogen, a precursor or a large ligand, or was on Mo or a compound."], "members": [{"member": "Ir(211)", "rev-vdW-DF2": 0.08, "r²SCAN+rVV10": 0.0, "optB88-vdW": 0.15, "RPBE": 0.23}, {"member": "Mo(110)", "rev-vdW-DF2": 0.78, "r²SCAN+rVV10": 0.79, "optB88-vdW": 0.79, "RPBE": 0.82}, {"member": "Rh(211)", "rev-vdW-DF2": -0.15, "r²SCAN+rVV10": -0.27, "optB88-vdW": -0.09, "RPBE": -0.07}, {"member": "Ru(10-15)", "rev-vdW-DF2": 0.19, "r²SCAN+rVV10": 0.13, "optB88-vdW": 0.27, "RPBE": 0.27}], "agreement": {"margin": 0.05, "all methods but RPBE": {"on_each_member's_sign": {"agree": 3, "disagree": 0, "too_close_to_tell": 1}, "on_each_pair's_order": {"agree": 6, "disagree": 0}}, "all methods": {"on_each_member's_sign": {"agree": 3, "disagree": 0, "too_close_to_tell": 1}, "on_each_pair's_order": {"agree": 5, "disagree": 0, "too_close_to_tell": 1}}, "r²SCAN+rVV10 against rev-vdW-DF2": {"on_each_member's_sign": {"agree": 3, "disagree": 0, "too_close_to_tell": 1}, "on_each_pair's_order": {"agree": 6, "disagree": 0}, "mean_difference": -0.0625, "mean_absolute_difference_as_percent_of_the_mean_size": 22.5, "mean_absolute_difference_in_changes_between_members_as_percent_of_their_mean_size": 14.1}, "optB88-vdW against rev-vdW-DF2": {"on_each_member's_sign": {"agree": 4, "disagree": 0}, "on_each_pair's_order": {"agree": 6, "disagree": 0}, "mean_difference": 0.055, "mean_absolute_difference_as_percent_of_the_mean_size": 18.3, "mean_absolute_difference_in_changes_between_members_as_percent_of_their_mean_size": 7.6}, "RPBE against rev-vdW-DF2": {"on_each_member's_sign": {"agree": 4, "disagree": 0}, "on_each_pair's_order": {"agree": 5, "disagree": 0, "too_close_to_tell": 1}, "mean_difference": 0.0875, "mean_absolute_difference_as_percent_of_the_mean_size": 29.2, "mean_absolute_difference_in_changes_between_members_as_percent_of_their_mean_size": 11.4}}}, {"quantity": "the barrier, as the rise from the reactants to the highest of them, the top and the products, in eV", "methods_and_checks": ["Plane-wave PAW DFT. rev-vdW-DF2 made the structures and vibrations, from starts that learned potentials proposed, and r²SCAN+rVV10, optB88-vdW and RPBE are single points on those structures. optB88-vdW is close kin to rev-vdW-DF2, so their agreement shows little, and RPBE has no dispersion, so it binds large fragments too weakly. A star marks what is adsorbed. Each fragment is alone in its cell on a clean face, where a film that grows is crowded and rough. Energies are electronic, with no zero-point energy unless they say so. Against 15 barriers of small molecules on Ru, Rh, Ir and NiAl, derived from measurements (three are those of functionals that match molecular beams, one of them RPBE), the mean absolute error was 0.41 eV (46% of the mean size) in rev-vdW-DF2, 0.50 (55%) in r²SCAN+rVV10, 0.35 (39%) in optB88-vdW and 0.16 (18%) in RPBE. On average rev-vdW-DF2 put the 7 from the gas 0.56 eV (77%) too low, the 5 splittings on the surface 0.29 eV (31%) too low and the 3 recombinations 0.28 eV (22%) too high. In rev-vdW-DF2, 29 differences between them of over 0.2 eV (0.87 on average) were 58% off, and 86% had the right sign. So rev-vdW-DF2 missed our pass mark (0.2 eV and 25%, with differences under 50% off and 85% right in sign). RPBE met it. Trends between faces are barely tested. No measured case had a halogen, a precursor or a large ligand, or was on Mo or a silicide."], "members": [{"member": "Ir(211)", "rev-vdW-DF2": 1.56, "r²SCAN+rVV10": 1.71, "optB88-vdW": 1.52, "RPBE": 1.6}, {"member": "Mo(110)", "rev-vdW-DF2": 1.4, "r²SCAN+rVV10": 1.46, "optB88-vdW": 1.47, "RPBE": 1.48}, {"member": "Rh(211)", "rev-vdW-DF2": 1.29, "r²SCAN+rVV10": 1.27, "optB88-vdW": 1.35, "RPBE": 1.53}, {"member": "Ru(10-15)", "rev-vdW-DF2": 1.45, "r²SCAN+rVV10": 1.55, "optB88-vdW": 1.48, "RPBE": 1.63}], "agreement": {"margin": 0.05, "all methods but RPBE": {"on_each_member's_sign": {"agree": 4, "disagree": 0}, "on_each_pair's_order": {"agree": 3, "disagree": 0, "too_close_to_tell": 3}}, "all methods": {"on_each_member's_sign": {"agree": 4, "disagree": 0}, "on_each_pair's_order": {"agree": 2, "disagree": 0, "too_close_to_tell": 4}}, "r²SCAN+rVV10 against rev-vdW-DF2": {"on_each_member's_sign": {"agree": 4, "disagree": 0}, "on_each_pair's_order": {"agree": 5, "disagree": 0, "too_close_to_tell": 1}, "mean_difference": 0.0725, "mean_absolute_difference_as_percent_of_the_mean_size": 5.8, "mean_absolute_difference_in_changes_between_members_as_percent_of_their_mean_size": 64.0}, "optB88-vdW against rev-vdW-DF2": {"on_each_member's_sign": {"agree": 4, "disagree": 0}, "on_each_pair's_order": {"agree": 3, "disagree": 0, "too_close_to_tell": 3}, "mean_difference": 0.03, "mean_absolute_difference_as_percent_of_the_mean_size": 3.5, "mean_absolute_difference_in_changes_between_members_as_percent_of_their_mean_size": 41.9}, "RPBE against rev-vdW-DF2": {"on_each_member's_sign": {"agree": 4, "disagree": 0}, "on_each_pair's_order": {"agree": 3, "disagree": 0, "too_close_to_tell": 3}, "mean_difference": 0.135, "mean_absolute_difference_as_percent_of_the_mean_size": 9.5, "mean_absolute_difference_in_changes_between_members_as_percent_of_their_mean_size": 81.4}}}]}